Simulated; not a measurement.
{"formula": "Sr2ScRhO5", "space_group": "Cmc2_1", "property": "refractive index and optical absorption", "method": {"name": "r²SCAN by independent particles, moved to HSE06's gap, without excitons, local fields, phonons or spin–orbit coupling", "program": "dft"}, "notes": ["If this gap lies between the filled and the empty d levels of Rh, excitations within that shell can absorb light far below it.", "The onsets share the error of HSE06's gap. In our tests on 13 compounds of Ru, Rh or Os without moments, to which it gave under 2.3 eV, HSE06's gap was always wider than the measured one, by 0.35 eV on average.", "Coordinates of k are in the reciprocal axes of the conventional cell.", "The remaining notes are on the crystal's structure and ground state.", "In our tests on compounds of Rh, Ir, Pd, Pt or Au with oxygen or a halogen, the gap in r²SCAN was typically 30 to 50% narrower than HSE06's, which may itself be too wide."], "caution": "Some of these results are doubtful; see the notes after them.", "values": {"refractive_index_at_long_wavelengths": 2.13, "electronic_permittivity": 4.56, "refractive_index_at_589_nm": 2.21, "refractive_index_at_589_nm_by_polarisation": {"along a": 2.35, "along b": 2.18, "along c": 2.1}, "birefringence_at_long_wavelengths": 0.199, "birefringence_at_589_nm": 0.246, "abbe_number": 18, "onset_of_direct_absorption_at_1_per_μm_eV": 3.01, "onset_above_band_gap_eV": 0.11, "onset_of_direct_absorption_at_10_per_μm_eV": 3.88, "direct_absorption_at_589_nm_per_μm": 0, "efficiency_of_an_ideal_solar_cell_0.5_μm_thick_by_direct_absorption_percent": 3.7}, "structure": {"cell": {"a": 3.411, "b": 13.345, "c": 10.604}, "sites": [["Sr", "4a", 0, 0.1055, 0], ["Sr", "4a", 0, 0.1411, 0.383], ["Sc", "4a", 0, 0.4627, 0.2158], ["Rh", "4a", 0, 0.2182, 0.6567], ["O", "4a", 0, 0.0645, 0.6255], ["O", "4a", 0, 0.2807, 0.0366], ["O", "4a", 0, 0.3063, 0.2752], ["O", "4a", 0, 0.3777, 0.6789], ["O", "4a", 0, 0.4989, 0.3938]], "relaxed_in": "r²SCAN", "starting_structure": "a calculated one from the Alexandria database"}, "ground_state": {"method": "r²SCAN", "program": "dft", "energy_above_hull_meV_per_atom": 117, "magnetic_order": "none"}, "notes_on_the_results": {"notes": ["The shift to HSE06's gap, of 1.53 eV, is probably set by d or f levels. It would then be false for the other transitions, and this spectrum far from the real one.", "Every transition is moved up by 1.53 eV, which makes the least direct gap 2.97 eV, as in HSE06. The band gap in HSE06 is 2.90 eV, and without phonons nothing is absorbed between the two.", "The transition across r²SCAN's least direct gap, at a point near k = (0.4, 0, 0), is weak: its Kane energy 2|p|²/m is 0.01 eV, as a mean over polarisations (0.01 along a, 0.00 along b and 0.02 along c). No transition at that point up to 3.0 eV higher has a mean Kane energy of 1 eV.", "Some polarisation reaches 1 per μm at 2.98 eV, and at 3.58 eV all of them do, a spread of 0.60 eV. By axis, it is first reached at 3.00 eV along a, 3.58 eV along b and 2.98 eV along c. In between, the strongest absorption falls back to 1.9 per μm, at 3.17 eV.", "Up to 10 eV, the mean ε₂, smoothed by 0.1 eV, has peaks of 2.1 at 4.0 eV, 4.3 at 5.8 eV, 4.4 at 6.3 eV and 5.4 at 7.3 eV.", "Sunlight (AM1.5G) offers 2.5 mA/cm² above the band gap of 2.90 eV, of which a film 500 nm thick on a mirror, with no reflection at its front, absorbs 1.6 by direct transitions. With only the radiative loss of a perfect absorber with that gap, a film's efficiency would be 3.7%. That is as uncertain as the absorption near the edge.", "The shift exceeds the gap that it corrects, so the strength of the absorption near the edge is uncertain."], "on_the_method": {"known_error": "In our test on pyrite, in which so large a shift was set by d levels, this method put the edge of absorption over 1 eV too high."}}, "run_times": {"this_property": ["HSE06 single point with band energies (18 atoms, 80 k-points, bands at 2 k-points): 47 s on 16 vCPUs (AMD EPYC).", "r²SCAN single point with independent-particle optics (18 atoms, 80 k-points, 40-point k-mesh for the optics, 171 bands, k·p interpolation between the k-points): 85 s on 4 vCPUs (AMD EPYC).", "r²SCAN single point with independent-particle optics (18 atoms, 80 k-points, 1 k-point for the optics, 64 empty bands): 37 s on 4 vCPUs (AMD EPYC).", "Together these used 21 vCPU-minutes."]}}